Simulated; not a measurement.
{"material": "amorphous SiO₂/largely crystalline HfO₂ with an oxide layer of 50% Ga and 50% Lu", "family": "dipole layers between amorphous silica and largely crystalline hafnia", "design": {"dopant": "Ga", "codopant": "Lu", "share": 50}, "added_cations_1e14_per_cm2": {"Ga": 3.63, "Lu": 3.63}, "method": "Learned potentials made this structure. NEP89 quenched the two films, and PET-MAD relaxed them, and then, with every mass set to 25 u, melted the middle of the stack at 5000 K, held it at 3200 K for 4.5 ps, cooled it to 1400 K in 9 ps and then to 100 K, and relaxed it. r²SCAN at 500 eV (PAW, Γ point, dipole correction) then relaxed it for up to 12 steps, towards 0.12 eV/Å. Atoms tagged 0 stayed where the potentials put them, and those tagged 2 moved as one body. The undoped stacks' and crystalline oxides' values were calculated beforehand in the DFT code, with the same PAW files. A threshold shift is the vacuum step of a blank, which is the same stack with a layer of HfO₂, less this stack's.", "check_against_measurements": "This method missed its check: for six elements, differences between mean shifts were 0.32 V off, where 0.25 was allowed and predicting no change gives 0.44. That supports a large change's direction, and not its size. The other quantities are unchecked. No measured shift was compared for Ga. No measured shift was compared for Lu.", "limits": "There is no silicon channel, gate metal or fixed charge, and the layer was put at the interface by hand. The potentials have no explicit long-range electrostatics. PET-MAD's energies favour large dipoles more than r²SCAN's do, so it probably exaggerates differences between layers. The slab's free faces can set its gap. The melt's height is fixed by an assumed volume for each oxide, which the added thickness mostly repeats.", "note": "This is one small glass. Its step scatters from glass to glass by 0.6 to 1.2 V, depending on the layer, so only the mean of many is a prediction. A state's shares are as the DFT code divides it among the atoms, and another division would give other shares.", "zero_of_the_shifts": "The blank only adds HfO₂ to HfO₂, which should shift nothing, yet its vacuum step lies 0.26 ± 0.05 V from that of the stack with no layer, for an unknown cause. So the zero of these shifts is unsure by about that much, and those from the blank were mostly more negative than the measured ones.", "threshold_shift_of_all_cells_V": {"mean": 0.022, "standard_error": 0.071, "cells": 127, "mean_from_the_stack_with_no_layer": 0.288}, "r2SCAN": {"vacuum_step_hafnia_less_silica_eV": -2.644, "slab_gap_eV": 2.919, "highest_filled_state_shares": {"O": 0.84, "Si": 0.03, "Hf": 0.0, "Ga": 0.0, "Lu": 0.12}, "lowest_empty_state_shares": {"O": 0.41, "Si": 0.0, "Hf": 0.59, "Ga": 0.0, "Lu": 0.0}, "threshold_shift_V": 0.815, "largest_force_left_eV_per_angstrom": 0.105, "dopants": {"Ga": {"effective_coordination_number": 3.96, "oxygen_bond_angstrom": 1.866, "share_of_its_oxygens_on_Si": 0.38, "share_of_its_oxygens_on_Hf": 0.54}, "Lu": {"effective_coordination_number": 5.16, "oxygen_bond_angstrom": 2.203, "share_of_its_oxygens_on_Si": 0.26, "share_of_its_oxygens_on_Hf": 0.68}}, "Si_O_Si_bridges": 42, "oxygens_on_one_Si": 12, "O_O_bonds": 0}, "structure_from_the_learned_potentials": {"cell_angstrom": [10.5, 10.5, 29.0], "elements": "O O Si O O Si O O O O Si Si O Si O O Si Si Si O Si O O O Si Si O O O O Si Si O O O O Si O O O O O Si O Si Si O Si O O O O Si O O O O O O O O Si O Si Si Si O O Si O O O O O Hf O O O O O O Hf Hf Hf Hf O Hf Hf O O O O O O O Hf O Hf O O O O O O Hf O Hf Hf O O Hf O Hf O O O O O Hf Hf Hf O O Hf O O O Hf O O O Hf Hf O O Hf O O O O Hf Hf O O O O O O Ga O O Lu O O Lu O Ga Ga Lu O O Lu Ga O", "tags": "10011100110111100111001010010100011010000001010000110001011001111111010121122121211112211111222221211221122211222122111111112222111221221211222211111111111111111111", "positions_angstrom": [[9.962, 5.38, 10.975], [4.109, 6.675, 7.56], [1.584, 4.051, 8.083], [9.615, 1.061, 11.076], [7.321, 5.643, 11.276], [0.983, 4.694, 11.09], [2.352, 7.379, 5.807], [8.678, 5.124, 7.7], [3.906, 1.899, 10.524], [8.743, 3.262, 9.74], [1.629, 8.667, 6.527], [8.691, 5.015, 11.924], [1.094, 0.373, 12.65], [1.744, 8.913, 9.73], [6.45, 9.983, 12.432], [1.655, 8.47, 8.153], [7.398, 9.168, 8.616], [3.139, 6.856, 11.597], [6.596, 10.416, 10.886], [3.589, 6.163, 15.147], [3.836, 0.393, 6.385], [2.869, 3.189, 7.615], [3.396, 7.192, 17.562], [0.127, 3.354, 7.919], [4.272, 6.251, 16.6], [7.943, 5.652, 6.336], [7.91, 9.407, 5.516], [0.372, 9.22, 10.563], [6.96, 10.434, 7.696], [2.641, 7.727, 10.333], [5.672, 6.67, 7.98], [6.789, 10.482, 6.075], [5.194, 10.15, 5.835], [2.534, 10.31, 9.876], [5.846, 6.772, 16.463], [5.534, 3.272, 6.741], [10.417, 10.265, 11.769], [0.074, 8.82, 6.039], [6.182, 8.06, 8.675], [6.534, 6.389, 6.648], [7.602, 4.289, 5.464], [2.514, 9.981, 6.133], [3.943, 3.288, 6.386], [5.194, 10.22, 10.127], [9.007, 8.393, 6.242], [6.134, 0.599, 13.561], [3.984, 0.674, 7.99], [2.973, 6.073, 6.554], [8.116, 2.613, 7.367], [3.692, 1.853, 5.631], [0.705, 3.361, 11.883], [1.681, 4.407, 9.652], [9.042, 3.619, 8.214], [3.614, 4.779, 5.732], [7.008, 1.477, 5.431], [3.145, 7.751, 12.925], [8.846, 6.849, 5.689], [3.446, 3.383, 12.748], [8.304, 3.305, 12.14], [8.65, 8.45, 7.84], [5.913, 5.393, 8.948], [3.909, 0.564, 9.605], [7.073, 1.459, 10.737], [8.505, 2.185, 10.906], [4.529, 2.743, 11.766], [5.836, 5.336, 10.62], [9.342, 9.535, 12.759], [4.646, 6.293, 11.196], [7.038, 2.917, 6.201], [7.721, 9.532, 10.133], [1.665, 5.462, 7.305], [5.36, 10.45, 14.788], [0.52, 5.944, 23.563], [2.984, 1.83, 14.937], [1.828, 0.762, 19.392], [8.16, 7.685, 21.554], [5.44, 0.69, 21.749], [1.733, 4.181, 14.665], [8.205, 2.433, 23.509], [4.288, 9.833, 19.939], [0.515, 2.444, 23.568], [3.784, 0.363, 15.951], [3.848, 7.916, 19.324], [10.459, 4.836, 15.066], [6.545, 8.771, 16.953], [0.513, 9.446, 23.569], [6.912, 4.184, 23.136], [7.569, 7.189, 19.525], [9.304, 9.15, 19.947], [0.001, 0.641, 18.757], [6.759, 5.441, 19.021], [8.15, 3.683, 17.783], [8.16, 4.182, 21.551], [8.204, 9.43, 23.514], [5.439, 4.19, 21.746], [1.662, 7.695, 23.14], [0.19, 0.692, 21.752], [5.286, 0.782, 18.773], [2.91, 7.701, 21.553], [4.217, 2.315, 19.853], [5.893, 8.024, 18.976], [8.16, 0.681, 21.556], [5.439, 7.693, 21.748], [9.336, 2.676, 19.913], [7.501, 3.668, 19.623], [0.188, 7.694, 21.753], [4.324, 2.44, 22.035], [6.911, 7.685, 23.139], [2.257, 0.343, 17.51], [5.503, 3.83, 11.078], [1.66, 0.694, 23.143], [8.209, 5.929, 23.509], [9.576, 2.439, 22.037], [7.635, 1.151, 14.077], [5.763, 2.438, 23.563], [2.956, 9.446, 23.513], [10.119, 9.947, 15.635], [1.598, 2.88, 19.21], [0.142, 4.261, 18.909], [0.46, 7.657, 19.351], [7.071, 4.945, 16.64], [7.249, 10.382, 18.112], [8.669, 5.762, 15.99], [8.643, 0.56, 19.38], [2.911, 4.192, 21.55], [2.961, 5.945, 23.504], [2.958, 2.448, 23.512], [9.578, 5.938, 22.037], [7.727, 8.95, 15.321], [6.713, 3.819, 15.046], [4.809, 9.658, 17.369], [9.574, 9.441, 22.04], [6.909, 0.685, 23.14], [6.847, 1.843, 19.581], [5.767, 5.938, 23.56], [4.328, 5.941, 22.031], [9.403, 5.996, 19.853], [0.19, 4.189, 21.752], [0.28, 4.499, 17.058], [1.852, 9.021, 19.575], [1.665, 4.192, 23.138], [4.323, 9.442, 22.039], [5.762, 9.438, 23.567], [2.91, 0.699, 21.557], [5.419, 1.851, 12.846], [4.42, 4.69, 17.111], [2.018, 5.702, 11.831], [9.011, 5.257, 13.474], [8.105, 3.054, 14.078], [1.412, 5.824, 19.303], [4.68, 1.722, 17.198], [3.377, 4.204, 19.184], [0.422, 8.165, 17.475], [2.525, 9.154, 15.454], [9.466, 7.754, 15.935], [0.647, 6.844, 14.887], [1.14, 9.657, 16.583], [8.812, 10.171, 14.356], [1.338, 2.27, 13.477], [4.192, 6.031, 19.979], [8.194, 7.752, 17.77], [3.732, 3.826, 14.829], [2.352, 7.504, 14.521], [9.847, 2.899, 14.583]]}, "structure_after_r2SCAN": {"cell_angstrom": [10.5, 10.5, 29.0], "elements": "O O Si O O Si O O O O Si Si O Si O O Si Si Si O Si O O O Si Si O O O O Si Si O O O O Si O O O O O Si O Si Si O Si O O O O Si O O O O O O O O Si O Si Si Si O O Si O O O O O Hf O O O O O O Hf Hf Hf Hf O Hf Hf O O O O O O O Hf O Hf O O O O O O Hf O Hf Hf O O Hf O Hf O O O O O Hf Hf Hf O O Hf O O O Hf O O O Hf Hf O O Hf O O O O Hf Hf O O O O O O Ga O O Lu O O Lu O Ga Ga Lu O O Lu Ga O", "tags": "10011100110111100111001010010100011010000001010000110001011001111111010121122121211112211111222221211221122211222122111111112222111221221211222211111111111111111111", "positions_angstrom": [[10.003, 5.428, 10.927], [4.109, 6.675, 7.56], [1.584, 4.051, 8.083], [9.657, 1.084, 11.043], [7.36, 5.667, 11.253], [1.02, 4.742, 11.073], [2.352, 7.379, 5.807], [8.678, 5.124, 7.7], [4.001, 1.89, 10.498], [8.745, 3.286, 9.744], [1.629, 8.667, 6.527], [8.737, 5.036, 11.867], [1.171, 0.411, 12.579], [1.778, 8.918, 9.714], [6.516, 10.025, 12.446], [1.655, 8.47, 8.153], [7.398, 9.168, 8.616], [3.194, 6.886, 11.555], [6.634, 10.413, 10.886], [3.746, 6.205, 15.034], [3.836, 0.393, 6.385], [2.869, 3.189, 7.615], [3.499, 7.211, 17.461], [0.127, 3.354, 7.919], [4.373, 6.253, 16.514], [7.943, 5.652, 6.336], [7.91, 9.407, 5.516], [0.406, 9.228, 10.545], [6.96, 10.434, 7.696], [2.686, 7.724, 10.282], [5.672, 6.67, 7.98], [6.789, 10.482, 6.075], [5.194, 10.15, 5.835], [2.576, 10.308, 9.896], [5.958, 6.772, 16.408], [5.534, 3.272, 6.741], [10.474, 10.292, 11.729], [0.074, 8.82, 6.039], [6.182, 8.06, 8.675], [6.534, 6.389, 6.648], [7.602, 4.289, 5.464], [2.514, 9.981, 6.133], [3.943, 3.288, 6.386], [5.232, 10.196, 10.136], [9.007, 8.393, 6.242], [6.251, 0.657, 13.568], [3.984, 0.674, 7.99], [2.973, 6.073, 6.554], [8.116, 2.613, 7.367], [3.692, 1.853, 5.631], [0.712, 3.442, 11.913], [1.712, 4.401, 9.652], [9.042, 3.619, 8.214], [3.614, 4.779, 5.732], [7.008, 1.477, 5.431], [3.233, 7.829, 12.848], [8.846, 6.849, 5.689], [3.481, 3.364, 12.678], [8.346, 3.325, 12.121], [8.65, 8.45, 7.84], [5.913, 5.393, 8.948], [3.954, 0.542, 9.596], [7.1, 1.461, 10.74], [8.53, 2.195, 10.897], [4.605, 2.738, 11.735], [5.875, 5.344, 10.605], [9.423, 9.574, 12.75], [4.691, 6.295, 11.187], [7.038, 2.917, 6.201], [7.751, 9.528, 10.132], [1.665, 5.462, 7.305], [5.529, 10.482, 14.827], [0.571, 5.957, 23.485], [3.107, 1.84, 14.9], [1.908, 0.814, 19.329], [8.211, 7.698, 21.476], [5.491, 0.703, 21.672], [1.909, 4.217, 14.585], [8.256, 2.446, 23.431], [4.383, 9.853, 19.886], [0.566, 2.457, 23.49], [3.884, 0.369, 15.898], [3.975, 7.956, 19.201], [10.648, 4.893, 14.932], [6.633, 8.819, 16.85], [0.564, 9.46, 23.492], [6.963, 4.197, 23.058], [7.7, 7.258, 19.421], [9.337, 9.146, 19.859], [0.081, 0.625, 18.703], [6.861, 5.471, 18.882], [8.587, 3.923, 17.83], [8.211, 4.195, 21.473], [8.255, 9.443, 23.437], [5.49, 4.202, 21.668], [1.713, 7.708, 23.063], [0.241, 0.705, 21.674], [5.367, 0.814, 18.712], [2.961, 7.714, 21.476], [4.232, 2.309, 19.776], [6.007, 8.046, 18.914], [8.211, 0.694, 21.478], [5.49, 7.706, 21.67], [9.414, 2.645, 19.873], [7.633, 3.745, 19.552], [0.238, 7.707, 21.676], [4.375, 2.453, 21.957], [6.962, 7.698, 23.061], [2.364, 0.384, 17.465], [5.583, 3.837, 11.089], [1.711, 0.707, 23.066], [8.26, 5.942, 23.431], [9.626, 2.452, 21.96], [7.744, 1.236, 14.052], [5.814, 2.451, 23.485], [3.007, 9.459, 23.436], [10.242, 10.053, 15.601], [1.623, 2.888, 19.101], [0.156, 4.263, 18.696], [0.572, 7.66, 19.265], [7.33, 5.095, 16.626], [7.325, 10.388, 18.056], [8.9, 5.832, 15.895], [8.725, 0.591, 19.302], [2.962, 4.206, 21.472], [3.012, 5.958, 23.426], [3.009, 2.461, 23.434], [9.628, 5.952, 21.959], [7.853, 9.022, 15.258], [6.929, 3.873, 15.14], [4.87, 9.64, 17.348], [9.624, 9.454, 21.963], [6.96, 0.698, 23.063], [6.933, 1.95, 19.406], [5.818, 5.951, 23.482], [4.379, 5.954, 21.954], [9.456, 6.009, 19.789], [0.24, 4.202, 21.674], [0.542, 4.573, 16.902], [1.946, 9.023, 19.493], [1.716, 4.205, 23.061], [4.374, 9.455, 21.961], [5.813, 9.451, 23.489], [2.961, 0.712, 21.479], [5.472, 1.895, 12.89], [4.412, 4.701, 17.042], [2.058, 5.749, 11.818], [9.074, 5.251, 13.425], [8.266, 3.146, 14.056], [1.448, 5.816, 19.2], [4.794, 1.73, 17.131], [3.39, 4.25, 19.086], [0.517, 8.192, 17.396], [2.633, 9.19, 15.407], [9.605, 7.834, 15.807], [0.785, 6.908, 14.771], [1.246, 9.7, 16.542], [8.936, 10.276, 14.324], [1.463, 2.291, 13.429], [4.252, 6.063, 19.895], [8.274, 7.742, 17.632], [3.892, 3.827, 14.761], [2.493, 7.546, 14.451], [10.0, 2.933, 14.56]]}, "run_times": ["melt and quench of 2 cells with the learned potential PET-MAD, 64 runs (164 atoms): 2,019 to 6,539 s each on 4 vCPUs (AMD EPYC, Intel Xeon).", "r²SCAN relaxation, 128 runs (164 atoms): 152 to 1,283 s each on 16 vCPUs (AMD EPYC, Intel Xeon).", "HSE06 single point, 3 runs (164 atoms): 629 to 732 s each on 16 vCPUs (AMD EPYC)."]}